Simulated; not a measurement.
{"material": "amorphous Sb₄₈Te₅₂", "family": "selector and phase-change alloys", "design": {"base": "Sb", "second": "Te", "second_percent": 52, "third": null, "third_percent": 0, "fourth": null, "fourth_percent": 0}, "nominal_atomic_percent": {"Sb": 48.0, "Te": 52.0}, "method": "One cell of this glass, which learned potentials quenched from the melt and DFT then relaxed. One cell's values scatter about the glass's. The melts were cooled under a load, which was chosen to bring six trial glasses near their measured densities. So fast a quench leaves more disorder than a real glass has, and the composition may really crystallise or unmix. VASP then calculated the cells in r²SCAN+rVV10 at one k-point, without spin. A cell counts as relaxed if no force is over 0.15 eV/Å. A learned potential proposes how the ions follow a strain or a field, and directions in which it slides are pinned. That can leave one cell's modulus a fifth too high. The moduli are Voigt's averages, an upper bound. Neighbours are counted within 0.4 Å of the sum of their covalent radii but not across four-membered rings, and their means are over the atoms. The mean bond length averages each kind of bond's median. The formation energy is from the elements' crystals and molecules, whose runs had their own cutoff and k-meshes, with no correction. The electrons' responses are plain r²SCAN's. The spectrum is of independent electrons on a finer mesh, with the empty bands raised by HSE06's shift. Tauc's line is fitted where α is 100,000 to 400,000 per cm. The index is at 1550 nm, from that spectrum alone. The index leaves out the defects' absorption, below the Tauc gap or under 0.25 eV in r²SCAN. A nearly gapless cell's index can be a fifth from the others'.", "check_against_measurements": {"summary": "Against measurements on chalcogenide films and glasses, this method's mean error, and its root-mean-square error in a change, were: density 3% low and 4% (32 cases, and 1 with no value); Young's modulus 14% low and 20% (32 cases); index 7% high and 11% (18 cases); dielectric constant κ 4% high and 24% (8 cases, and 2 with no value); Tauc gap 22% low and 29% (27 cases). Over amorphous materials of all sorts, they were 1% high and 2% for 50 bond lengths, and 1% high and 13% for 53 coordination numbers. Between like materials the Tauc gap did no better than predicting no change. There were too few cases to judge dielectric constant κ. No formation energy or thermal conductivity was compared.", "properties": {"density": {"bar": "met", "least_change_taken_as_resolved": "10%"}, "Young's modulus": {"bar": "missed, with an error in a change of 20%, against a bar of 13% and 44% for predicting no change", "least_change_taken_as_resolved": "22%"}, "refractive index": {"bar": "missed, with an error in a change of 11%, against a bar of 3.5% and 22% for predicting no change", "least_change_taken_as_resolved": "13%"}, "mean bond length": {"bar": "missed, with an error in a change of 2.7% among films, against a bar of 2% and 22% for predicting no change", "least_change_taken_as_resolved": "4%"}, "mean coordination number": {"bar": "missed, with an error in a change of 13% (15% among films), against a bar of 10% and 69% for predicting no change", "least_change_taken_as_resolved": "17%"}}, "failed": {"Tauc gap, between like materials": "an error in a change of 29%, against a bar of 9% and 24% for predicting no change"}}, "atoms_in_the_cell": {"Sb": 48, "Te": 52}, "density_g_per_cm3": 5.895, "youngs_modulus_gpa": 22.317, "mean_coordination": 2.86, "mean_bond_length_angstrom": 2.91, "formation_energy_ev_per_atom": 0.017, "bulk_modulus_gpa": 18.97, "shear_modulus_gpa": 8.558, "failures": [], "structure_from_the_learned_potential": {"cubic_cell_side_angstrom": 14.917, "positions_angstrom": {"Sb": [[2.578, 1.068, 14.807], [5.211, 10.944, 9.25], [5.087, 14.789, 11.738], [4.134, 0.401, 5.805], [7.905, 11.118, 0.745], [6.48, 6.708, 8.955], [10.585, 3.429, 11.817], [9.961, 5.979, 8.818], [10.529, 11.313, 1.948], [13.404, 4.403, 3.152], [4.956, 8.447, 10.778], [9.136, 8.548, 5.013], [9.787, 14.78, 8.282], [6.24, 2.37, 8.341], [2.68, 5.277, 7.786], [2.11, 7.525, 9.562], [5.852, 2.543, 2.998], [9.95, 3.458, 5.286], [1.986, 8.983, 14.717], [5.197, 7.131, 6.414], [5.121, 9.278, 3.176], [13.071, 13.235, 9.944], [13.905, 9.892, 11.048], [14.093, 8.959, 4.897], [14.628, 2.262, 6.07], [13.701, 1.918, 12.251], [11.428, 7.013, 12.394], [11.08, 13.778, 0.511], [1.528, 7.251, 2.092], [10.885, 2.371, 0.889], [10.88, 0.723, 4.653], [2.88, 12.17, 3.186], [4.281, 6.474, 2.475], [9.698, 10.592, 12.691], [7.214, 5.102, 2.707], [0.43, 12.909, 13.428], [4.938, 3.793, 13.545], [0.604, 4.163, 12.489], [12.687, 9.489, 0.444], [14.319, 8.333, 8.646], [13.11, 2.885, 9.452], [6.933, 12.5, 5.23], [3.703, 3.786, 1.249], [0.613, 13.867, 3.654], [1.286, 3.783, 4.142], [5.611, 7.416, 14.874], [8.721, 12.935, 11.319], [12.069, 11.39, 6.781]], "Te": [[0.984, 6.138, 5.625], [8.844, 5.69, 11.496], [3.932, 12.324, 5.879], [4.447, 10.227, 0.552], [10.869, 9.29, 10.467], [12.739, 5.677, 9.742], [0.787, 4.386, 0.38], [1.163, 14.658, 6.322], [0.995, 3.042, 8.666], [12.765, 7.657, 2.776], [9.753, 11.831, 4.618], [1.969, 9.392, 3.997], [0.362, 14.836, 10.714], [7.019, 9.425, 6.681], [3.015, 0.359, 2.821], [10.128, 4.651, 2.423], [12.557, 14.436, 7.355], [14.185, 7.963, 13.161], [7.169, 8.734, 12.477], [5.63, 0.994, 14.412], [7.488, 1.099, 10.576], [5.016, 4.482, 9.953], [2.679, 2.294, 12.038], [9.043, 12.084, 8.407], [4.55, 3.497, 5.311], [2.79, 12.269, 9.841], [3.982, 0.696, 8.641], [14.55, 0.276, 0.039], [6.384, 12.859, 2.462], [7.277, 0.373, 5.813], [11.527, 8.475, 6.779], [10.257, 7.968, 14.788], [14.799, 11.041, 7.813], [9.005, 2.12, 13.721], [3.27, 9.165, 7.559], [3.16, 13.352, 13.922], [9.631, 3.226, 8.301], [1.962, 10.388, 11.704], [11.06, 0.057, 10.922], [8.499, 13.7, 14.25], [7.974, 5.908, 5.614], [12.406, 4.77, 5.793], [13.259, 1.475, 3.321], [12.316, 4.48, 13.802], [7.663, 8.478, 2.226], [7.373, 5.086, 14.659], [0.439, 11.229, 0.944], [12.17, 11.928, 13.366], [13.332, 11.603, 4.194], [3.54, 6.553, 13.086], [9.161, 0.617, 2.417], [6.062, 12.068, 11.995]]}}, "structure_relaxed_by_dft": {"cubic_cell_side_angstrom": 15.205, "positions_angstrom": {"Sb": [[2.741, 0.972, 15.035], [5.187, 11.106, 9.406], [5.255, 14.95, 11.88], [4.229, 0.504, 5.883], [8.095, 11.379, 0.754], [6.551, 6.886, 9.161], [10.82, 3.447, 12.183], [10.291, 6.05, 9.082], [10.697, 11.412, 2.044], [13.481, 4.488, 3.329], [5.038, 8.611, 11.033], [9.278, 8.668, 5.188], [10.065, 15.082, 8.532], [6.389, 2.431, 8.564], [2.388, 5.475, 7.932], [2.043, 7.768, 9.757], [5.829, 2.734, 2.981], [9.942, 3.514, 5.392], [2.018, 9.182, 14.981], [5.392, 7.556, 6.607], [5.259, 9.495, 3.109], [13.386, 13.567, 10.071], [14.213, 10.135, 11.342], [14.451, 9.283, 4.968], [14.862, 2.286, 6.195], [14.066, 2.039, 12.676], [11.711, 7.116, 12.678], [11.332, 13.936, 0.711], [1.604, 7.432, 2.112], [10.961, 2.415, 0.989], [11.008, 0.81, 4.801], [2.919, 12.441, 3.157], [4.363, 6.73, 2.505], [9.926, 10.746, 12.971], [7.254, 5.353, 2.77], [0.48, 13.125, 13.725], [5.102, 3.793, 13.419], [0.79, 4.179, 12.997], [12.94, 9.584, 0.43], [14.559, 8.639, 8.878], [13.449, 2.972, 9.914], [6.882, 12.748, 5.144], [4.084, 4.135, 0.961], [0.781, 14.321, 3.555], [1.014, 4.179, 4.364], [5.747, 7.493, 15.064], [8.982, 13.101, 11.52], [12.194, 11.595, 6.701]], "Te": [[0.428, 6.328, 6.089], [9.136, 5.702, 11.726], [3.973, 12.573, 5.854], [4.562, 10.289, 0.463], [11.144, 9.403, 10.786], [13.073, 5.776, 9.991], [1.172, 4.123, 0.64], [1.183, 15.032, 6.299], [0.987, 3.107, 8.859], [13.198, 7.813, 2.899], [9.858, 11.996, 4.645], [2.024, 9.485, 4.03], [0.33, 15.171, 10.975], [7.245, 9.706, 6.924], [3.369, 0.147, 2.702], [10.107, 4.696, 2.535], [12.765, 14.663, 7.485], [14.448, 8.125, 13.395], [7.266, 8.847, 12.743], [5.8, 0.963, 14.432], [7.603, 1.146, 10.799], [5.06, 4.6, 9.978], [2.769, 2.318, 12.263], [9.31, 12.367, 8.632], [4.559, 3.49, 5.35], [2.871, 12.54, 10.114], [4.093, 0.757, 8.694], [15.057, 0.246, 0.079], [6.52, 13.138, 2.346], [7.213, 0.321, 5.706], [11.676, 8.67, 6.885], [10.56, 8.058, 15.112], [14.978, 11.273, 7.918], [9.117, 2.131, 14.066], [3.288, 9.442, 7.766], [3.248, 13.584, 14.108], [9.859, 3.347, 8.454], [1.958, 10.644, 11.97], [11.32, 0.09, 11.094], [8.873, 13.886, 14.528], [7.937, 6.087, 5.684], [12.426, 4.729, 5.936], [13.398, 1.487, 3.475], [12.59, 4.494, 14.147], [7.777, 8.609, 2.202], [7.413, 5.052, 15.006], [0.519, 11.377, 0.915], [12.387, 12.035, 13.765], [13.626, 11.907, 4.183], [3.679, 6.554, 13.268], [9.401, 0.48, 2.487], [6.326, 12.279, 12.227]]}}, "run_times": ["melt and quench on a learned NEP in LAMMPS, and an anneal on PET-MAD-S 1.6, 6 runs (100 atoms): 1,393 to 1,902 s each on 4 vCPUs (AMD EPYC).", "r²SCAN+rVV10 relaxation in VASP, 5 runs (100 atoms): 757 to 2,739 s each on 16 vCPUs (AMD EPYC).", "r²SCAN response to a field in VASP, 2 runs (100 atoms): 3,946 to 4,266 s each on 16 vCPUs (AMD EPYC).", "r²SCAN+rVV10 force constants in VASP, 2 runs (100 atoms): 602 to 1,017 s each on 16 vCPUs (AMD EPYC).", "r²SCAN+rVV10 elastic constants in VASP, 5 runs (100 atoms): 838 to 1,742 s each on 16 vCPUs (AMD EPYC, Intel Xeon).", "HSE06 levels in VASP, 3 runs (100 atoms): 186 to 257 s each on 16 vCPUs (AMD EPYC).", "r²SCAN optical spectrum in VASP, 3 runs (100 atoms): 931 to 998 s each on 16 vCPUs (AMD EPYC).", "r²SCAN response to a field in VASP, with no result: 12,854 s on 16 vCPUs (AMD EPYC)."]}